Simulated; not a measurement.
{"material": "amorphous SiO₂/largely crystalline HfO₂ with an oxide layer of 75% Yb and 25% Ti", "family": "dipole layers between amorphous silica and largely crystalline hafnia", "design": {"dopant": "Ti", "codopant": "Yb", "share": 75}, "added_cations_1e14_per_cm2": {"Ti": 1.81, "Yb": 5.44}, "method": "Learned potentials made this structure. NEP89 quenched the two films, and PET-MAD relaxed them, and then, with every mass set to 25 u, melted the middle of the stack at 5000 K, held it at 3200 K for 4.5 ps, cooled it to 1400 K in 9 ps and then to 100 K, and relaxed it. r²SCAN in VASP at 420 eV (PAW, Γ point, dipole correction) then relaxed it for up to 12 steps, towards 0.12 eV/Å. Atoms tagged 0 stayed where the potentials put them, and those tagged 2 moved as one body. A threshold shift is the vacuum step of a blank, which is the same stack with a layer of HfO₂, less this stack's. The learned potential is poor for open 4f shells, so it melted Lu in place of Yb, and only the DFT relaxation tells the two apart. There Yb is trivalent, with its 4f electrons held in the core, so their levels are left out of the gap. Our DFT code has no PAW file of Eu, Gd or Yb with 4f in the core, so VASP calculated these cells. The undoped ones are our DFT code's.", "check_against_measurements": "This method missed its check: for six elements, differences between mean shifts were 0.32 V off, where 0.25 was allowed and predicting no change gives 0.44. That supports a large change's direction, and not its size. The other quantities are unchecked. Measured with Ti alone, in other stacks: about +0.25 V for 1 nm of its oxide (Maeng et al., Applied Physics Letters 96, 082905, 2010). No measured shift was compared for Yb.", "limits": "There is no silicon channel, gate metal or fixed charge, and the layer was put at the interface by hand. The potentials have no explicit long-range electrostatics. PET-MAD's energies favour large dipoles more than r²SCAN's do, so it probably exaggerates differences between layers. The slab's free faces can set its gap. The melt's height is fixed by an assumed volume for each oxide, which the added thickness mostly repeats.", "note": "This is one small glass. Its step scatters from glass to glass by 0.6 to 1.2 V, depending on the layer, so only the mean of many is a prediction. A state's shares are of its weight inside VASP's PAW spheres, and another division would give other shares.", "zero_of_the_shifts": "The blank only adds HfO₂ to HfO₂, which should shift nothing, yet its vacuum step lies 0.26 ± 0.05 V from that of the stack with no layer, for an unknown cause. So the zero of these shifts is unsure by about that much, and those from the blank were mostly more negative than the measured ones. This layer's mean shift is negative from the blank and positive from the stack with no layer, so the calculation doesn't show which way it moves a threshold.", "threshold_shift_of_all_cells_V": {"mean": -0.137, "standard_error": 0.068, "cells": 126, "mean_from_the_stack_with_no_layer": 0.123}, "r2SCAN": {"vacuum_step_hafnia_less_silica_eV": -0.593, "slab_gap_eV": 3.282, "highest_filled_state_shares": {"O": 0.94, "Si": 0.0, "Hf": 0.04, "Ti": 0.0, "Yb": 0.01}, "lowest_empty_state_shares": {"O": 0.1, "Si": 0.0, "Hf": 0.04, "Ti": 0.83, "Yb": 0.02}, "threshold_shift_V": 0.139, "largest_force_left_eV_per_angstrom": 0.535, "dopants": {"Ti": {"effective_coordination_number": 4.33, "oxygen_bond_angstrom": 1.892, "share_of_its_oxygens_on_Si": 0.4, "share_of_its_oxygens_on_Hf": 0.5}, "Yb": {"effective_coordination_number": 5.55, "oxygen_bond_angstrom": 2.238, "share_of_its_oxygens_on_Si": 0.4, "share_of_its_oxygens_on_Hf": 0.6}}, "Si_O_Si_bridges": 40, "oxygens_on_one_Si": 15, "O_O_bonds": 0}, "structure_from_the_learned_potentials": {"cell_angstrom": [10.5, 10.5, 29.0], "elements": "O O Si Si Si O O O Si O O Si O O Si O Si O Si Si O O O O O Si O Si O O O O Si O Si Si O O Si O O O O Si O O O O O O Si O O Si O O O O O O Si O Si O Si Si O O O Si Si O O O O O O O Hf O O Hf O Hf O Hf Hf O Hf O Hf Hf O O Hf O O O Hf O O O O O O Hf O O Hf O O Hf O O Hf O Hf O Hf O Hf Hf Hf O Hf O Hf O O O Hf O O O O O O O O O Hf O O Hf Ti Yb Ti O O O O O O Yb Yb O O O Yb O Yb O O Yb O", "tags": "111000111001100110111010000111100000001000100111101011110011111010111000221111211121221112211211222122211221112111112111122122111212121122111112111111111111111111111", "positions_angstrom": [[4.887, 8.84, 10.427], [3.428, 9.44, 14.667], [0.95, 6.411, 11.023], [5.177, 0.056, 6.76], [10.236, 8.836, 7.146], [8.065, 0.122, 8.459], [5.814, 4.687, 13.046], [1.068, 0.588, 10.657], [6.116, 0.716, 12.244], [1.141, 4.42, 7.54], [4.697, 5.555, 5.58], [2.156, 3.56, 11.476], [1.515, 10.146, 13.084], [2.021, 5.082, 5.175], [1.091, 3.98, 5.973], [4.138, 2.36, 14.591], [0.387, 7.108, 16.444], [6.965, 6.523, 6.723], [8.638, 9.176, 9.207], [4.872, 4.982, 9.347], [1.126, 6.288, 9.377], [5.476, 10.496, 8.323], [8.021, 7.625, 8.823], [4.266, 1.364, 6.361], [8.49, 2.088, 6.73], [3.159, 6.142, 5.705], [2.283, 10.496, 5.39], [5.048, 10.346, 9.832], [1.146, 4.806, 11.508], [2.125, 2.74, 10.064], [5.199, 6.476, 9.804], [9.384, 10.019, 6.35], [2.674, 8.983, 5.903], [4.204, 9.258, 6.481], [2.622, 1.268, 6.373], [8.585, 3.684, 6.387], [8.774, 4.814, 7.567], [2.877, 6.382, 7.293], [2.185, 1.183, 9.597], [6.706, 0.15, 6.154], [2.934, 7.616, 5.022], [1.292, 8.655, 6.735], [9.488, 2.651, 15.548], [8.154, 0.487, 6.881], [1.854, 2.555, 5.795], [8.659, 9.199, 10.828], [3.272, 4.801, 9.233], [6.606, 8.179, 15.074], [7.151, 7.203, 11.408], [9.471, 7.399, 6.953], [5.207, 3.724, 11.931], [7.084, 4.106, 5.796], [8.545, 7.941, 13.37], [2.546, 2.564, 14.367], [6.27, 0.45, 10.651], [4.869, 7.345, 12.446], [10.009, 3.853, 5.54], [5.543, 4.683, 7.943], [1.982, 7.426, 11.677], [9.882, 6.848, 11.304], [8.686, 7.856, 11.776], [5.739, 2.276, 12.256], [0.844, 0.876, 12.285], [2.164, 1.002, 7.933], [5.569, 7.46, 10.998], [2.068, 5.464, 8.356], [1.881, 2.304, 12.646], [3.572, 0.48, 10.105], [5.589, 3.994, 10.384], [8.352, 6.4, 7.586], [6.032, 5.204, 6.47], [10.206, 9.215, 8.727], [9.335, 3.258, 22.334], [1.83, 10.119, 21.715], [9.602, 3.305, 18.221], [5.868, 6.663, 18.625], [9.39, 7.652, 16.314], [3.552, 4.548, 17.568], [3.272, 8.519, 22.164], [3.62, 7.233, 17.522], [4.871, 1.418, 17.214], [7.792, 7.236, 19.148], [9.914, 8.603, 23.978], [5.869, 3.651, 21.27], [1.86, 1.524, 23.64], [3.041, 1.483, 21.977], [6.502, 10.418, 18.011], [4.84, 5.559, 21.163], [8.633, 1.245, 14.353], [4.089, 3.301, 22.13], [8.647, 1.34, 22.129], [10.143, 10.047, 19.662], [3.172, 7.66, 20.061], [6.771, 4.675, 22.874], [5.88, 10.196, 21.118], [2.239, 4.078, 14.669], [9.726, 6.953, 22.093], [7.173, 7.666, 23.905], [5.897, 6.539, 22.953], [8.384, 5.696, 18.138], [9.84, 10.094, 21.839], [1.465, 3.475, 21.84], [1.941, 8.571, 23.794], [7.642, 5.136, 14.734], [4.857, 10.435, 12.888], [0.586, 6.845, 23.554], [1.684, 6.734, 21.855], [1.375, 9.212, 19.316], [4.085, 5.818, 19.158], [2.352, 5.061, 20.032], [1.853, 4.95, 23.863], [3.787, 2.616, 18.341], [6.805, 2.192, 14.711], [6.838, 3.937, 16.866], [7.6, 3.509, 18.609], [9.659, 10.133, 15.084], [8.68, 5.162, 22.095], [4.956, 5.957, 15.417], [0.474, 3.375, 19.828], [9.627, 8.017, 19.716], [0.878, 6.899, 19.913], [2.984, 5.095, 22.154], [0.472, 3.307, 23.534], [7.427, 9.566, 19.857], [8.343, 8.462, 22.5], [9.856, 1.342, 23.822], [3.218, 9.087, 18.374], [7.673, 4.249, 20.488], [6.635, 1.806, 21.499], [7.34, 10.256, 22.498], [6.024, 3.928, 15.049], [9.876, 5.133, 23.875], [9.99, 1.637, 20.439], [5.357, 8.31, 21.716], [7.448, 6.866, 21.34], [4.829, 9.977, 19.344], [3.902, 6.686, 23.215], [4.268, 10.443, 22.402], [1.458, 7.927, 15.534], [7.339, 8.457, 17.508], [5.57, 7.476, 16.715], [7.18, 1.613, 18.746], [2.129, 10.18, 16.975], [0.648, 10.192, 23.428], [8.283, 8.945, 15.598], [0.274, 1.666, 16.937], [1.809, 9.808, 15.209], [9.708, 0.19, 17.932], [7.398, 0.273, 13.068], [3.402, 1.68, 20.057], [0.45, 5.589, 15.883], [4.909, 9.363, 16.896], [7.294, 0.058, 16.041], [9.055, 4.683, 16.218], [2.775, 5.642, 15.919], [9.928, 1.384, 12.769], [5.256, 3.761, 19.315], [1.686, 1.418, 15.141], [3.298, 8.917, 12.491], [1.66, 2.654, 18.326], [6.67, 6.673, 13.615], [1.006, 6.866, 17.94], [10.221, 5.193, 20.347], [5.174, 0.466, 15.148], [3.607, 3.972, 11.978]]}, "structure_after_r2SCAN": {"cell_angstrom": [10.5, 10.5, 29.0], "elements": "O O Si Si Si O O O Si O O Si O O Si O Si O Si Si O O O O O Si O Si O O O O Si O Si Si O O Si O O O O Si O O O O O O Si O O Si O O O O O O Si O Si O Si Si O O O Si Si O O O O O O O Hf O O Hf O Hf O Hf Hf O Hf O Hf Hf O O Hf O O O Hf O O O O O O Hf O O Hf O O Hf O O Hf O Hf O Hf O Hf Hf Hf O Hf O Hf O O O Hf O O O O O O O O O Hf O O Hf Ti Yb Ti O O O O O O Yb Yb O O O Yb O Yb O O Yb O", "tags": "111000111001100110111010000111100000001000100111101011110011111010111000221111211121221112211211222122211221112111112111122122111212121122111112111111111111111111111", "positions_angstrom": [[4.784, 8.814, 10.379], [3.261, 9.308, 14.661], [0.886, 6.371, 11.011], [5.177, 0.056, 6.76], [10.236, 8.836, 7.146], [8.065, 0.122, 8.459], [5.713, 4.707, 13.047], [0.99, 0.552, 10.64], [5.962, 0.69, 12.308], [1.141, 4.42, 7.54], [4.697, 5.555, 5.58], [2.052, 3.508, 11.484], [1.357, 10.085, 13.053], [2.021, 5.082, 5.175], [1.091, 3.98, 5.973], [3.921, 2.382, 14.645], [0.144, 7.116, 16.566], [6.965, 6.523, 6.723], [8.628, 9.171, 9.196], [4.823, 4.931, 9.336], [1.178, 6.307, 9.383], [5.476, 10.496, 8.323], [8.017, 7.615, 8.803], [4.266, 1.364, 6.361], [8.49, 2.088, 6.73], [3.159, 6.142, 5.705], [2.283, 10.496, 5.39], [4.984, 10.334, 9.824], [1.066, 4.772, 11.496], [2.001, 2.711, 10.065], [4.996, 6.433, 9.846], [9.384, 10.019, 6.35], [2.674, 8.983, 5.903], [4.204, 9.258, 6.481], [2.622, 1.268, 6.373], [8.585, 3.684, 6.387], [8.774, 4.814, 7.567], [2.877, 6.382, 7.293], [2.115, 1.162, 9.594], [6.706, 0.15, 6.154], [2.934, 7.616, 5.022], [1.292, 8.655, 6.735], [9.298, 2.582, 15.608], [8.154, 0.487, 6.881], [1.854, 2.555, 5.795], [8.604, 9.152, 10.811], [3.242, 4.679, 9.16], [6.551, 8.078, 15.247], [7.05, 7.132, 11.29], [9.471, 7.399, 6.953], [5.132, 3.71, 11.939], [7.084, 4.106, 5.796], [8.5, 7.73, 13.232], [2.313, 2.515, 14.392], [6.17, 0.397, 10.722], [4.841, 7.407, 12.473], [10.009, 3.853, 5.54], [5.543, 4.683, 7.943], [1.88, 7.374, 11.744], [9.801, 6.763, 11.13], [8.6, 7.736, 11.651], [5.674, 2.27, 12.282], [0.713, 0.834, 12.258], [2.164, 1.002, 7.933], [5.468, 7.44, 10.986], [2.068, 5.464, 8.356], [1.743, 2.252, 12.644], [3.518, 0.492, 10.083], [5.542, 3.964, 10.392], [8.352, 6.4, 7.586], [6.032, 5.204, 6.47], [10.206, 9.215, 8.727], [8.833, 3.113, 22.388], [1.327, 9.974, 21.769], [9.137, 3.151, 18.313], [5.503, 6.547, 18.712], [9.176, 7.718, 16.43], [3.116, 4.428, 17.637], [2.769, 8.374, 22.217], [3.32, 7.071, 17.56], [4.433, 1.293, 17.31], [7.402, 7.152, 19.286], [9.411, 8.458, 24.032], [5.385, 3.52, 21.318], [1.357, 1.379, 23.694], [2.538, 1.338, 22.031], [6.016, 10.321, 18.184], [4.35, 5.424, 21.23], [8.464, 1.285, 14.299], [3.586, 3.156, 22.183], [8.144, 1.195, 22.183], [9.85, 9.963, 19.758], [2.651, 7.54, 20.101], [6.268, 4.53, 22.928], [5.382, 10.053, 21.225], [1.94, 4.026, 14.654], [9.224, 6.808, 22.146], [6.67, 7.521, 23.959], [5.395, 6.394, 23.007], [8.056, 5.674, 18.222], [9.338, 9.949, 21.892], [0.962, 3.33, 21.894], [1.438, 8.426, 23.847], [7.451, 5.105, 14.864], [4.649, 10.482, 12.926], [0.084, 6.7, 23.607], [1.181, 6.59, 21.909], [1.152, 9.584, 19.278], [3.665, 5.718, 19.201], [1.911, 4.928, 20.066], [1.35, 4.805, 23.917], [3.329, 2.504, 18.399], [6.62, 2.159, 14.743], [6.522, 3.833, 16.913], [7.154, 3.36, 18.685], [9.336, 10.289, 15.296], [8.177, 5.018, 22.148], [4.7, 5.839, 15.52], [0.041, 3.164, 19.836], [9.311, 7.933, 19.823], [0.411, 6.622, 20.002], [2.481, 4.95, 22.208], [-0.031, 3.162, 23.588], [6.889, 9.338, 20.008], [7.84, 8.317, 22.554], [9.353, 1.197, 23.876], [2.799, 8.954, 18.384], [7.182, 4.138, 20.541], [6.135, 1.692, 21.622], [6.837, 10.111, 22.552], [5.831, 3.916, 15.052], [9.374, 4.988, 23.928], [9.582, 1.491, 20.513], [4.854, 8.166, 21.77], [6.969, 6.729, 21.402], [4.339, 9.881, 19.428], [3.399, 6.541, 23.269], [3.765, 10.298, 22.455], [1.215, 7.799, 15.519], [6.99, 8.407, 17.689], [5.278, 7.356, 16.798], [6.706, 1.49, 18.958], [1.782, 10.056, 16.887], [0.145, 10.047, 23.482], [7.966, 9.058, 16.037], [-0.078, 1.313, 16.917], [1.603, 9.675, 15.129], [9.196, -0.035, 18.026], [7.214, 0.185, 13.155], [2.93, 1.631, 20.139], [0.194, 5.537, 16.166], [4.561, 9.208, 16.978], [6.807, 0.042, 16.279], [8.806, 4.543, 16.393], [2.495, 5.554, 15.95], [9.787, 1.338, 12.739], [4.807, 3.643, 19.363], [1.487, 1.326, 15.124], [3.202, 8.877, 12.507], [1.21, 2.473, 18.337], [6.669, 6.687, 13.65], [0.759, 7.09, 18.084], [9.779, 4.993, 20.392], [4.874, 0.467, 15.246], [3.519, 3.899, 11.961]]}, "run_times": ["melt and quench of 2 cells with the learned potential PET-MAD, 64 runs (165 atoms): 2,220 to 6,643 s each on 4 vCPUs (AMD EPYC, Intel Xeon).", "r²SCAN relaxation in VASP, 127 runs (165 atoms): 1,233 to 15,288 s each on 16 vCPUs (AMD EPYC, Intel Xeon).", "HSE06 single point in VASP, 4 runs (165 atoms): 1,239 to 1,842 s each on 16 vCPUs (AMD EPYC, Intel Xeon)."]}